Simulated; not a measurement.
{"formula": "NaLiGe2F6", "space_group": "C2/c", "property": "band gap", "method": {"name": "HSE06, without phonons or spin–orbit coupling, but for the values that name the coupling", "program": "dft"}, "notes": ["HSE06's band edges were sought on its k-mesh, at points where the ground state's bands lie at or near their edges, and where its own levels pointed to a narrower gap. So a place that symmetry doesn't fix is usually taken from those bands, and is only rough.", "Coordinates of k are in the reciprocal axes of the conventional cell."], "structure": {"cell": {"a": 9.868, "b": 10.152, "c": 7.144, "beta": 118.2}, "sites": [["Na", "4e", 0, 0.054, 0.25], ["Li", "4e", 0, 0.7499, 0.25], ["Ge", "8f", 0.1802, 0.3718, 0.2575], ["F", "8f", 0.1034, 0.1229, 0.6582], ["F", "8f", 0.1319, 0.3489, 0.9781], ["F", "8f", 0.1859, 0.1913, 0.2931]], "relaxed_in": "r²SCAN", "starting_structure": "a calculated one from the Alexandria database"}, "values": {"band_gap_eV": 5.06, "gap_type": "indirect", "valence_top_at": "near k = (0, 0.33, 0)", "conduction_bottom_at": "zone-boundary point k = (0, 1, 0)", "least_direct_gap_eV": 5.11, "least_direct_gap_at": "zone-boundary point k = (0, 1, 0)", "band_gap_with_spin_orbit_eV": 5.06}, "ground_state": {"method": "r²SCAN", "program": "dft", "energy_above_hull_meV_per_atom": 102, "band_gap_eV": 4.31, "magnetic_order": "none"}, "notes_on_the_results": {"notes": ["Spin–orbit coupling doesn't change the gap in r²SCAN on this structure, and so is taken not to change HSE06's."], "on_the_method": {"known_error": "In our tests on ten ionic halides to which it gave 4 to 6 eV, HSE06 was 1.1 to 2.6 eV narrower than the measured band gap."}}, "run_times": {"this_property": ["HSE06 single point with band energies (20 atoms, 18 k-points, bands at 5 k-points): 14 s on 16 vCPUs (AMD EPYC).", "r²SCAN+SOC single point with band energies (20 atoms, 36 k-points, with a search for the band edges over many further k-points): 19 s on 16 vCPUs (Intel Xeon).", "Together these used 8.8 vCPU-minutes.", "Of these, the runs added for a study of the band edges with spin–orbit coupling (methods run: r²SCAN+SOC) used 5.1 vCPU-minutes.", "A calculation may also rest on runs that weren't added for it."]}}